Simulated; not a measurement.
{"formula": "Ni5Sb(PO4)6", "space_group": "R3", "property": "electric field gradients and quadrupole couplings", "method": {"name": "r²SCAN+U (U = 2.4 eV on Ni)", "program": "our DFT code", "known_error": "In our tests on 74 crystals, none a known magnet or with a U, 83 quadrupole couplings lay typically 10% from the measured ones, but small ones can be far off, and in four salts with nearly degenerate d orbitals Fe's Mössbauer splittings were mostly 1.6 to 3 times too large."}, "notes": ["The gradients are for atoms at rest. Vzz is the tensor's principal value of largest size. A coupling is the size of eQVzz/h, for the isotope's tabulated quadrupole moment Q (Stone, IAEA, INDC(NDS)-0833, 2021). A site's number counts its element's sites in the structure's order.", "Spin–orbit coupling is left out, which can move the gradients at and beside Sb. In our tests it moved some heavy elements' by next to nothing, and Bi's in Bi₂Se₃ by over half.", "The gradients are those of the magnetic state, whose order, uneven filling of the orbitals or slight distortion can give a site a gradient or an asymmetry that the structure's symmetry forbids. Where it makes a site's atoms differ, the largest is given. An NQR line leaves out the hyperfine field of that order, which would split it.", "The remaining notes are on the crystal's structure and ground state.", "In our tests on oxides of divalent Mn or Ni, the gap in r²SCAN with a U was mostly too narrow, by up to 1.8 eV.", "r²SCAN+U can choose the wrong magnetic order, or give one to a crystal that really has none."], "caution": "Some of these results are doubtful; see the notes after them.", "values": {"sites": {"Ni1": {"Vzz_1e21_V_per_m2": 0.21, "asymmetry": 0.0, "isotope": "61Ni", "quadrupole_coupling_size_MHz": 0.825, "highest_NQR_line_MHz": 0.412}, "Ni2": {"Vzz_1e21_V_per_m2": 0.44, "asymmetry": 0.0, "isotope": "61Ni", "quadrupole_coupling_size_MHz": 1.72, "highest_NQR_line_MHz": 0.861}, "Ni3": {"Vzz_1e21_V_per_m2": -0.94, "asymmetry": 0.0, "isotope": "61Ni", "quadrupole_coupling_size_MHz": 3.7, "highest_NQR_line_MHz": 1.85}, "Ni4": {"Vzz_1e21_V_per_m2": 0.036, "asymmetry": 0.0, "isotope": "61Ni", "quadrupole_coupling_size_MHz": 0.142, "highest_NQR_line_MHz": 0.071}, "Ni5": {"Vzz_1e21_V_per_m2": 0.21, "asymmetry": 0.0, "isotope": "61Ni", "quadrupole_coupling_size_MHz": 0.815, "highest_NQR_line_MHz": 0.407}, "Sb": {"Vzz_1e21_V_per_m2": -0.47, "asymmetry": 0.0, "Vzz_axis": "along c", "isotope": "121Sb", "quadrupole_coupling_size_MHz": 6.17, "highest_NQR_line_MHz": 1.85}, "P1": {"Vzz_1e21_V_per_m2": 3.98, "asymmetry": 0.28}, "P2": {"Vzz_1e21_V_per_m2": 3.62, "asymmetry": 0.25}, "O1": {"Vzz_1e21_V_per_m2": -9.56, "asymmetry": 0.76, "isotope": "17O", "quadrupole_coupling_size_MHz": 5.92, "highest_NQR_line_MHz": 1.63}, "O2": {"Vzz_1e21_V_per_m2": -11.7, "asymmetry": 0.83, "isotope": "17O", "quadrupole_coupling_size_MHz": 7.24, "highest_NQR_line_MHz": 1.97}, "O3": {"Vzz_1e21_V_per_m2": -11.0, "asymmetry": 0.31, "isotope": "17O", "quadrupole_coupling_size_MHz": 6.83, "highest_NQR_line_MHz": 2.01}, "O4": {"Vzz_1e21_V_per_m2": 14.7, "asymmetry": 0.2, "isotope": "17O", "quadrupole_coupling_size_MHz": 9.12, "highest_NQR_line_MHz": 2.71}, "O5": {"Vzz_1e21_V_per_m2": 8.49, "asymmetry": 0.83, "isotope": "17O", "quadrupole_coupling_size_MHz": 5.25, "highest_NQR_line_MHz": 1.43}, "O6": {"Vzz_1e21_V_per_m2": -10.4, "asymmetry": 0.53, "isotope": "17O", "quadrupole_coupling_size_MHz": 6.41, "highest_NQR_line_MHz": 1.83}, "O7": {"Vzz_1e21_V_per_m2": 9.26, "asymmetry": 0.64, "isotope": "17O", "quadrupole_coupling_size_MHz": 5.73, "highest_NQR_line_MHz": 1.61}, "O8": {"Vzz_1e21_V_per_m2": 9.74, "asymmetry": 0.51, "isotope": "17O", "quadrupole_coupling_size_MHz": 6.03, "highest_NQR_line_MHz": 1.73}}}, "structure": {"cell": {"a": 8.526, "c": 20.448}, "sites": [["Ni", "3a", 0, 0, 0], ["Ni", "3a", 0, 0, 0.1352], ["Ni", "3a", 0, 0, 0.3568], ["Ni", "3a", 0, 0, 0.4964], ["Ni", "3a", 0, 0, 0.6374], ["Sb", "3a", 0, 0, 0.8542], ["P", "9b", 0.0069, 0.7067, 0.2442], ["P", "9b", 0.0373, 0.3659, 0.4115], ["O", "9b", 0.0054, 0.8297, 0.5696], ["O", "9b", 0.0255, 0.8427, 0.921], ["O", "9b", 0.0173, 0.8097, 0.3062], ["O", "9b", 0.1354, 0.4701, 0.4752], ["O", "9b", 0.1388, 0.6716, 0.8511], ["O", "9b", 0.1655, 0.4482, 0.3535], ["O", "9b", 0.1614, 0.4876, 0.091], ["O", "9b", 0.1779, 0.4673, 0.733]], "relaxed_in": "r²SCAN+U (U = 2.4 eV on Ni)", "starting_structure": "a calculated one from the Alexandria database"}, "ground_state": {"method": "r²SCAN+U", "program": "our DFT code", "energy_above_hull_meV_per_atom": 115, "magnetic_order": "antiferromagnetic", "kind_of_order_is_decided_in_this_method": false}, "notes_on_the_results": {"notes": ["By Löwdin's projections, Sb's p orbital along the axis of Vzz holds 0.56 electrons, and the two across it 0.56 each on average. These counts move charge from anions to cations, so they compare only between sites with like neighbours, and to about 0.03 electron. In our tests an imbalance of under 0.2 electron followed the gradient poorly.", "The gradient at Ni1, Ni2, Ni3, Ni4 and Ni5 is less sure than the known error says. In our repeats of gradients over 0.3 × 10²¹ V/m² that passed our other checks, our DFT code's and VASP's sizes differed by over a quarter at 17 of 48 sites of Ni and 12 of 44 of Ir, against 4% of all others.", "Where the asymmetry is near 1, Vzz's sign and axis say little.", "The remaining notes are on the crystal's structure and ground state.", "The magnetic order is undecided, since the lowest states are too close to rank with confidence.", "The electrons with a U may settle in several states, and this is the lowest that a search found in this cell.", "The ground state's band edges weren't searched for again with spin–orbit coupling, so its gap with that may be too wide."]}, "run_times": {"this_property": ["Our DFT code, r²SCAN+U single point with electric field gradients (72 atoms, 108 k-points, spin-polarised): 4.8 min on 16 vCPUs (AMD EPYC).", "Our DFT code, r²SCAN+U single point (72 atoms, 108 k-points, spin-polarised): 5.7 min on 16 vCPUs (AMD EPYC).", "Together these used 2.8 vCPU-hours."]}}